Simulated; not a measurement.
{"formula": "Li5ThP3", "space_group": "Cmcm", "property": "Bader charges", "method": {"name": "r²SCAN, with Bader's analysis of the density", "program": "our DFT code", "known_error": "In our tests on over 100 crystals, our DFT code's and VASP's mean charges of an element differed by 0.01 e in the median, and by about 0.3 e at most, in perchlorates, where our DFT code's match a calculation with all the electrons."}, "notes": ["A Bader charge is not an oxidation state: in a salt it's usually smaller, and in an alloy it also counts how the atoms share the space.", "Our own script averages the atoms' charges, and gives any maximum of the density on a bond between two like atoms of a non-metal or metalloid to those atoms.", "The values leave out spin–orbit coupling."], "structure": {"cell": {"a": 3.925, "b": 13.285, "c": 11.463}, "sites": [["Li", "4a", 0, 0, 0], ["Li", "8f", 0, 0.1905, 0.045], ["Li", "8f", 0, 0.4427, 0.6383], ["Th", "4c", 0, 0.807, 0.25], ["P", "4c", 0, 0.1327, 0.25], ["P", "8f", 0, 0.374, 0.0757]], "relaxed_in": "r²SCAN", "starting_structure": "a calculated one from the Alexandria database"}, "values": {"mean_charges_e": {"Li": 0.86, "Th": 2.05, "P": -2.11}, "mean_basin_volumes_Å3": {"Li": 3.5, "Th": 23.3, "P": 36.2}}, "ground_state": {"method": "r²SCAN", "program": "our DFT code", "energy_above_hull_meV_per_atom": 50, "magnetic_order": "none"}, "notes_on_the_results": {"notes": ["The remaining notes are on the crystal's structure and ground state.", "At its size, the gap in r²SCAN is typically 20 to 40% too narrow, by our tests, and can be under half the real one."]}, "run_times": {"this_property": ["Our DFT code, r²SCAN single point with Bader charges (18 atoms, 180 k-points): 40 s on 4 vCPUs (Intel Xeon)."]}}